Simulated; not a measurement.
{"material": "HfO2 with Al on 6.25% of the cation sites and compensating vacancies on 1.56% of the O sites, with the dopants filling adjacent cation planes in turn, normal to the polar phase's c axis, stress-free", "wanted": "its permittivity, stiffness and piezoelectric constants", "series": ["HfO2 with 2 Al on cation sites and 1 anion vacancy, in a cell of 32 formula units, stress-free: the dopants' arrangement changes", "HfO2 with 2 X on cation sites and 1 anion vacancy, in a cell of 32 formula units, with the dopants filling adjacent cation planes in turn, normal to the polar phase's c axis, stress-free: the element X changes", "HfO2 with 2n Al on cation sites and n anion vacancies, in a cell of 32 formula units, with the dopants filling adjacent cation planes in turn, normal to the polar phase's c axis, stress-free: the number n changes"], "method": "Plane-wave PAW DFT in our DFT code, at 0 K, in a neutral periodic cell of 32 formula units, Hf30Al2O63, with a smooth cutoff centred at 570 eV (510 in HSE06). Structures were searched with the learned potential PET-MAD, and relaxed on the forces of r²SCAN+rVV10. Vacancies and guest anions are on the lowest sites that a search of each stress-free phase found. The search for the tetragonal phase leans against forms in which Hf and Zr lose their eighth bond, so such a form can lie lower. The cell's edges are relaxed and its angles held, but for the monoclinic one. Values in r²SCAN, PBEsol, LDA and HSE06 are each relaxed again in that functional, on its own lattice. Gaps are between the last filled and the first empty level on four k-points that include Γ, after a search for lower electronic states. Optical permittivities and Born charges are by perturbation theory, on k-points that our DFT code refines. The ions' harmonic response, the stiffness and the Berry phases are by finite differences on the k-point (¼, ¼, ¼), and in HSE06 on those four points.", "definitions": "Permittivities are relative and at fixed strain, stiffnesses are at fixed field, and piezoelectric constants are the proper ones. All are those of one domain, with no part from moving walls, hopping defects or a change of phase. Axes 1, 2 and 3 are x, y and z, which lie along or near each cell's a, b and c. In the polar phase a is the long axis, and c points along the polarisation as counted from the fluorite structure. The tetragonal phase has a cell like the fluorite's, and its fourfold axis is that of its largest shift, which is usually a. d33f is along c, with the plane across it clamped. A mean is a third of the trace. The effective polar frequency is that at which one vibration with all the Born charges' strength would give the ions' part of the permittivity. The shifts are means along axis 3, for a field or a strain along it, and linearity is tested only there. Coordinations are Hoppe's effective ones.", "known_errors": ["Mean errors of r²SCAN+rVV10 against measurements at room temperature, with marks that were set beforehand: monoclinic and polar fluorites' static permittivity, 17% on 4 values (mark 25%); bulk yttria-stabilised zirconia's static permittivity, 21% on 4 values (mark 20%) and 44% on 1 change with doping, which misses; doped tetragonal and cubic films' static permittivity, 41% on 6 values (mark 25%), which misses; yttria-stabilised zirconia's optical permittivity, 9% on 1 value (mark 10%).", "For HfO2 and its alloys alone, the sizes were off by these amounts: static permittivity −31 to +145% (8 values).", "For ZrO2 and its alloys alone, the sizes were off by these amounts: static permittivity −11 to +27% (6 values); optical permittivity +9% (1 value).", "Laboratories differ by up to about half on these permittivities. Stiffnesses, piezoelectric constants, strained films and uncompensated vacancies weren't checked against measurements.", "Against denser k-meshes, in one or two doped cells, the semilocal permittivities, stiffnesses and e33 moved by 0.2% at most, and the shears' e by under 2%, but the one k-point splits tetragonal HfO2's two equal principal values by up to 6%.", "In 16 polar cells VASP, along our DFT code's patterns of shifts, differed on average by 2.9% in the ions' part of ε33, 3.7% in e33 and 0.6% in C33.", "In 3 doped hafnias, the standard deviation between two or three quasi-random arrangements was 0 to 2% in the monoclinic phase's mean static permittivity, 1 to 5% in the polar one's, 18 to 39% in the tetragonal one's and 7 to 43% in e33.", "In 5 doped zirconias, the standard deviation between two or three quasi-random arrangements was 0 to 1% in the monoclinic phase's mean static permittivity, 1 to 10% in the polar one's, 2 to 7% in the tetragonal one's and 3 to 32% in e33."], "doubts": ["Some of these results are doubtful; see the notes after them."], "phases": {"polar orthorhombic (Pca2₁)": {"mean_static_permittivity": {"r²SCAN+rVV10": 21.2, "r²SCAN": 22.3, "PBEsol": 22.4, "LDA": 21.1, "HSE06": 21.3}, "static_permittivity_11_22_33": {"r²SCAN+rVV10": [18.7, 22.6, 22.4], "r²SCAN": [19.4, 23.6, 23.8], "PBEsol": [19.9, 24.3, 23.1], "LDA": [18.9, 23.0, 21.5], "HSE06": [18.5, 22.4, 22.9]}, "mean_optical_permittivity": {"r²SCAN+rVV10": 4.62, "r²SCAN": 4.59, "PBEsol": 5.01, "LDA": 5.04, "HSE06": 4.32}, "e33_C_per_m2": {"r²SCAN+rVV10": -1.42, "r²SCAN": -1.56, "PBEsol": -1.31, "LDA": -1.36, "HSE06": -1.5}, "e31_C_per_m2": {"r²SCAN+rVV10": -1.95, "r²SCAN": -2.56, "PBEsol": -1.83, "LDA": -1.45, "HSE06": -2.5}, "e32_C_per_m2": {"r²SCAN+rVV10": -1.37, "r²SCAN": -1.46, "PBEsol": -1.33, "LDA": -1.3, "HSE06": -1.43}, "e15_C_per_m2": {"r²SCAN+rVV10": -0.32, "r²SCAN": -0.49, "PBEsol": -0.28, "LDA": -0.17, "HSE06": -0.46}, "e24_C_per_m2": {"r²SCAN+rVV10": 0.57, "r²SCAN": 0.5, "PBEsol": 0.64, "LDA": 0.71, "HSE06": 0.47}, "d33_pm_per_V": {"r²SCAN+rVV10": -2.0, "r²SCAN": -2.5, "PBEsol": -1.8, "LDA": -2.1, "HSE06": -2.2}, "d31_pm_per_V": {"r²SCAN+rVV10": -4.5, "r²SCAN": -7.7, "PBEsol": -4.3, "LDA": -2.5, "HSE06": -7.5}, "d32_pm_per_V": {"r²SCAN+rVV10": -1.2, "r²SCAN": -0.5, "PBEsol": -1.4, "LDA": -1.6, "HSE06": -0.6}, "d15_pm_per_V": {"r²SCAN+rVV10": -4.2, "r²SCAN": -8.1, "PBEsol": -3.8, "LDA": -2.0, "HSE06": -7.2}, "d24_pm_per_V": {"r²SCAN+rVV10": 6.7, "r²SCAN": 6.0, "PBEsol": 8.1, "LDA": 8.4, "HSE06": 5.6}, "d33f_pm_per_V": {"r²SCAN+rVV10": -3.54, "r²SCAN": -4.15, "PBEsol": -3.39, "LDA": -3.37, "HSE06": -3.85}, "C11_C22_C33_GPa": {"r²SCAN+rVV10": [354, 402, 403], "r²SCAN": [313, 398, 394], "PBEsol": [343, 382, 386], "LDA": [384, 401, 404], "HSE06": [305, 401, 397]}, "C23_C13_C12_GPa": {"r²SCAN+rVV10": [131, 102, 136], "r²SCAN": [127, 82, 122], "PBEsol": [127, 103, 132], "LDA": [136, 120, 150], "HSE06": [126, 78, 118]}, "C44_C55_C66_GPa": {"r²SCAN+rVV10": [85, 79, 126], "r²SCAN": [80, 67, 118], "PBEsol": [79, 75, 119], "LDA": [84, 85, 130], "HSE06": [84, 66, 117]}, "Hill_bulk_and_shear_moduli_GPa": {"r²SCAN+rVV10": [210, 108], "r²SCAN": [193, 100], "PBEsol": [203, 102], "LDA": [222, 110], "HSE06": [191, 101]}, "gap_eV": {"r²SCAN+rVV10": 4.67, "r²SCAN": 4.72, "PBEsol": 4.16, "LDA": 4.13, "HSE06": 5.86}, "lattice_constants_A": {"r²SCAN+rVV10": [5.221, 5.005, 5.034], "r²SCAN": [5.241, 5.016, 5.05], "PBEsol": [5.217, 5.005, 5.033], "LDA": [5.167, 4.965, 4.989], "HSE06": [5.243, 5.019, 5.052]}, "what_explains_them_in_r²SCAN+rVV10": {"volume_per_cation_site_A3": 32.88, "density_g_per_cm3": 10.126, "by_element": {"Al": {"coordination": 4.7, "bond_A": 1.881, "bader_charge_e": 2.58, "mean_born_charge_e": 3.25, "shift_against_O_pm_per_MV_per_cm": 0.98, "shift_against_O_pm_per_percent_of_strain": -2.17}, "Hf": {"coordination": 6.7, "bond_A": 2.126, "bader_charge_e": 2.73, "mean_born_charge_e": 5.16, "shift_against_O_pm_per_MV_per_cm": 0.72, "shift_against_O_pm_per_percent_of_strain": -0.95}, "O": {"coordination": 3.3, "bond_A": 2.106, "bader_charge_e": -1.38, "mean_born_charge_e": -2.56}}, "largest_shear_stress_that_the_held_shape_leaves_GPa": 1.1, "anions'_mean_polar_shift_A": 0.256, "vacancies'_and_guest_anions'_sites": [{"what": "anion vacancy", "bonded_sites": ["Al", "Al", "Hf"], "nearest_dopant_A": 2.0}], "effective_polar_frequency_per_cm": 305, "ions'_part_of_the_permittivity_33": {"linear": 17.8, "between fields of ±1 MV/cm": 17.8}, "with_the_ions_clamped": {"e33_C_per_m2": 0.58, "C33_GPa": 456}, "ions'_part_of_e33_C_per_m2": {"linear": -1.99, "between strains of ±0.5%": -2.0}}}, "tetragonal (P4₂/nmc)": {"mean_static_permittivity": {"r²SCAN+rVV10": 26.5, "r²SCAN": 27.7, "PBEsol": 28.2, "LDA": 26.7, "HSE06": 26.9}, "static_permittivity's_principal_values": {"r²SCAN+rVV10": [19.0, 29.8, 30.8], "r²SCAN": [19.4, 31.2, 32.6], "PBEsol": [20.3, 31.7, 32.6], "LDA": [19.6, 29.6, 31.0], "HSE06": [18.9, 30.3, 31.4]}, "mean_optical_permittivity": {"r²SCAN+rVV10": 4.62, "r²SCAN": 4.6, "PBEsol": 5.01, "LDA": 5.03, "HSE06": 4.33}, "Hill_bulk_and_shear_moduli_GPa": {"r²SCAN+rVV10": [223, 81]}, "gap_eV": {"r²SCAN+rVV10": 4.79, "r²SCAN": 4.81, "PBEsol": 4.23, "LDA": 4.2, "HSE06": 5.99}, "lattice_constants_A": {"r²SCAN+rVV10": [5.152, 5.065, 5.042], "r²SCAN": [5.172, 5.076, 5.053], "PBEsol": [5.147, 5.065, 5.042], "LDA": [5.094, 5.024, 5.001], "HSE06": [5.169, 5.077, 5.054]}, "share_of_Hf_and_Zr_with_eight_bonds_of_those_that_vacancies_allow": {"r²SCAN+rVV10": 0.42, "r²SCAN": 0.42, "PBEsol": 0.42, "LDA": 0.42, "HSE06": 0.42}, "what_explains_them_in_r²SCAN+rVV10": {"volume_per_cation_site_A3": 32.89, "density_g_per_cm3": 10.123, "by_element": {"Al": {"coordination": 4.4, "bond_A": 1.816, "bader_charge_e": 2.58, "mean_born_charge_e": 3.12, "shift_against_O_pm_per_MV_per_cm": 0.83}, "Hf": {"coordination": 6.6, "bond_A": 2.13, "bader_charge_e": 2.73, "mean_born_charge_e": 5.17, "shift_against_O_pm_per_MV_per_cm": 1.03}, "O": {"coordination": 3.2, "bond_A": 2.105, "bader_charge_e": -1.38, "mean_born_charge_e": -2.56}}, "largest_shear_stress_that_the_held_shape_leaves_GPa": 2.1, "anions'_mean_tetragonal_shift_along_a_b_c_A": [0.28, 0.07, 0.0], "vacancies'_and_guest_anions'_sites": [{"what": "anion vacancy", "bonded_sites": ["Al", "Hf", "Hf", "Hf"], "nearest_dopant_A": 2.1}], "effective_polar_frequency_per_cm": 264, "ions'_part_of_the_permittivity_33": {"linear": 24.9, "between fields of ±1 MV/cm": 25.0}}}, "monoclinic (P2₁/c)": {"mean_static_permittivity": {"r²SCAN+rVV10": 17.6, "r²SCAN": 17.6, "PBEsol": 18.6, "LDA": 18.2, "HSE06": 16.9}, "static_permittivity's_principal_values": {"r²SCAN+rVV10": [14.9, 18.3, 19.6], "r²SCAN": [15.0, 18.0, 19.7], "PBEsol": [15.7, 19.2, 20.8], "LDA": [15.1, 19.2, 20.5], "HSE06": [14.6, 17.1, 18.8]}, "mean_optical_permittivity": {"r²SCAN+rVV10": 4.47, "r²SCAN": 4.44, "PBEsol": 4.84, "LDA": 4.87, "HSE06": 4.17}, "Hill_bulk_and_shear_moduli_GPa": {"r²SCAN+rVV10": [177, 90]}, "gap_eV": {"r²SCAN+rVV10": 4.57, "r²SCAN": 4.63, "PBEsol": 3.98, "LDA": 3.89, "HSE06": 5.78}, "lattice_constants_A": {"r²SCAN+rVV10": [5.269, 5.083, 5.147], "r²SCAN": [5.298, 5.104, 5.15], "PBEsol": [5.267, 5.085, 5.148], "LDA": [5.209, 5.036, 5.11], "HSE06": [5.302, 5.115, 5.147]}, "what_explains_them_in_r²SCAN+rVV10": {"angles_deg": [90.0, 90.0, 99.5], "volume_per_cation_site_A3": 33.99, "density_g_per_cm3": 9.795, "by_element": {"Al": {"coordination": 4.4, "bond_A": 1.891, "bader_charge_e": 2.58, "mean_born_charge_e": 3.29, "shift_against_O_pm_per_MV_per_cm": 1.18}, "Hf": {"coordination": 6.6, "bond_A": 2.12, "bader_charge_e": 2.72, "mean_born_charge_e": 5.09, "shift_against_O_pm_per_MV_per_cm": 0.51}, "O": {"coordination": 3.3, "bond_A": 2.106, "bader_charge_e": -1.38, "mean_born_charge_e": -2.53}}, "largest_shear_stress_that_the_held_shape_leaves_GPa": 1.5, "vacancies'_and_guest_anions'_sites": [{"what": "anion vacancy", "bonded_sites": ["Al", "Al", "Hf"], "nearest_dopant_A": 2.1}], "effective_polar_frequency_per_cm": 337, "ions'_part_of_the_permittivity_33": {"linear": 13.8, "between fields of ±1 MV/cm": 13.9}}}}, "changes": {"from": "HfO2 with Al on 6.25% of the cation sites and compensating vacancies on 1.56% of the O sites, stress-free", "the polar phase's mean static permittivity": {"r²SCAN+rVV10": -1.9, "r²SCAN": -1.0, "PBEsol": -2.0, "LDA": -2.1, "HSE06": -1.1, "methods_agree_on_the_sign": "yes"}, "the polar phase's e33, in C/m²": {"r²SCAN+rVV10": 0.05, "r²SCAN": -0.34, "PBEsol": 0.14, "LDA": -0.02, "HSE06": -0.3, "methods_agree_on_the_sign": "no"}, "the polar phase's d33 with its plane clamped, in pm/V": {"r²SCAN+rVV10": 0.58, "r²SCAN": -0.98, "PBEsol": 0.9, "LDA": 0.04, "HSE06": -0.81, "methods_agree_on_the_sign": "no"}, "the tetragonal phase's mean static permittivity": {"r²SCAN+rVV10": -2.2, "r²SCAN": -2.1, "PBEsol": -2.8, "LDA": -2.2, "HSE06": -2.1, "methods_agree_on_the_sign": "yes", "note": "In at least one method the other case's tetragonal cell is far from its pure phase."}, "the monoclinic phase's mean static permittivity": {"r²SCAN+rVV10": 0.6, "r²SCAN": 0.3, "PBEsol": 0.8, "LDA": 1.0, "HSE06": 0.2, "methods_agree_on_the_sign": "too close to tell"}}, "r²SCAN+rVV10_structure_of_the_polar_phase": {"cell_A": [[10.441, 0.0, 0.0], [0.0, 10.009, 0.0], [0.0, 0.0, 10.069]], "fractional_positions": {"Al": "0.9489 0.9712 0.9689; 0.2588 0.2556 0.9947", "Hf": "0.9860 0.9914 0.5031; 0.0130 0.7604 0.7533; 0.0204 0.7610 0.2499; 0.9874 0.4866 0.9977; 0.9847 0.4945 0.5025; 0.0186 0.2577 0.7552; 0.0167 0.2631 0.2592; 0.7602 0.9947 0.7438; 0.7758 0.9918 0.2441; 0.7321 0.7540 0.9997; 0.7342 0.7595 0.4983; 0.7657 0.4908 0.7514; 0.7690 0.4929 0.2507; 0.7390 0.2554 0.0021; 0.7342 0.2602 0.5007; 0.4822 0.9941 0.9997; 0.4834 0.9905 0.5025; 0.5112 0.7579 0.7496; 0.5175 0.7605 0.2517; 0.4859 0.4904 0.0017; 0.4821 0.4926 0.5004; 0.5147 0.2606 0.7521; 0.5195 0.2587 0.2509; 0.2581 0.0003 0.7591; 0.2687 0.9933 0.2507; 0.2310 0.7605 0.0033; 0.2339 0.7597 0.5042; 0.2632 0.4924 0.7539; 0.2675 0.4894 0.2440; 0.2364 0.2586 0.5007", "O": "0.8530 0.8568 0.8680; 0.8821 0.8545 0.6214; 0.8681 0.8561 0.3699; 0.8928 0.8545 0.1122; 0.9285 0.5935 0.8257; 0.8160 0.5895 0.5710; 0.9336 0.5916 0.3231; 0.8173 0.5871 0.0703; 0.8675 0.3525 0.8761; 0.8842 0.3553 0.6271; 0.8699 0.3553 0.3772; 0.8909 0.3539 0.1272; 0.9328 0.0857 0.8188; 0.8167 0.0904 0.5675; 0.9398 0.0906 0.3217; 0.8484 0.0929 0.0649; 0.6079 0.8932 0.8741; 0.6312 0.8936 0.6238; 0.6187 0.8971 0.3747; 0.6406 0.8950 0.1235; 0.6789 0.6582 0.8193; 0.5655 0.6621 0.5677; 0.6839 0.6601 0.3195; 0.5661 0.6599 0.0724; 0.6178 0.3930 0.8768; 0.6323 0.3960 0.6260; 0.6179 0.3948 0.3760; 0.6404 0.3924 0.1252; 0.6825 0.1593 0.8236; 0.5686 0.1596 0.5727; 0.6913 0.1609 0.3162; 0.5758 0.1551 0.0732; 0.3562 0.8611 0.8768; 0.3807 0.8576 0.6277; 0.3682 0.8551 0.3766; 0.3898 0.8599 0.1249; 0.4312 0.5889 0.8223; 0.3173 0.5910 0.5730; 0.4324 0.5886 0.3177; 0.3161 0.5885 0.0690; 0.3629 0.3520 0.8820; 0.3831 0.3564 0.6280; 0.3662 0.3559 0.3755; 0.3929 0.3576 0.1268; 0.4311 0.0925 0.8217; 0.3165 0.0930 0.5782; 0.4358 0.0924 0.3253; 0.3130 0.1016 0.0726; 0.0956 0.8951 0.8938; 0.1319 0.8967 0.6348; 0.1182 0.8944 0.3827; 0.1453 0.8850 0.1374; 0.1814 0.6666 0.8204; 0.0665 0.6615 0.5745; 0.1855 0.6571 0.3254; 0.0739 0.6433 0.0819; 0.1133 0.4075 0.8652; 0.1351 0.3939 0.6207; 0.1168 0.3987 0.3695; 0.1421 0.3420 0.1093; 0.1795 0.1645 0.8489; 0.0703 0.1580 0.5783; 0.1811 0.1578 0.3239"}}, "notes_on_the_results": {"doubts": ["In every method the tetragonal cell has distorted with the cell's own period, and only 42% of the Hf and Zr that could have eight bonds keep them. That can halve its permittivity."]}, "run_times": ["one phase's search with PET-MAD, and its r²SCAN+rVV10 relaxations in our DFT code, 6 runs (95 atoms): 270 to 1,329 s each on 8 vCPUs (AMD EPYC).", "r²SCAN+rVV10 relaxations and responses to fields and strains, for 3 phases, in our DFT code (95 atoms): 7,130 s on 16 vCPUs (Intel Xeon).", "the phases relaxed again in r²SCAN, in our DFT code, with steps from PET-MAD (95 atoms): 403 s on 8 vCPUs (Intel Xeon).", "r²SCAN relaxations and responses to fields and strains, for 3 phases, in our DFT code (95 atoms): 6,482 s on 16 vCPUs (Intel Xeon).", "the phases relaxed again in PBEsol, in our DFT code, with steps from PET-MAD (95 atoms): 243 s on 8 vCPUs (Intel Xeon).", "PBEsol relaxations and responses to fields and strains, for 3 phases, in our DFT code (95 atoms): 1,038 s on 16 vCPUs (AMD EPYC).", "the phases relaxed again in LDA, in our DFT code, with steps from PET-MAD (95 atoms): 343 s on 8 vCPUs (Intel Xeon).", "LDA relaxations and responses to fields and strains, for 3 phases, in our DFT code (95 atoms): 961 s on 16 vCPUs (AMD EPYC).", "HSE06 relaxations and responses to fields and strains, for 3 phases, in our DFT code (95 atoms): 498 s on one H100."]}